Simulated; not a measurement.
{"formula": "ZrTi5Al3", "space_group": "P6_3/mcm", "property": "magnetic ordering temperature, exchange couplings and magnons", "method": {"name": "r²SCAN linear response, with a classical Monte Carlo", "program": "The DFT code and UppASD 6.0.2"}, "notes": ["The spins are turned slightly, with all the electrons free to relax, and the energy is mapped on E = −Σ J e·e over pairs of unit vectors, so a positive J favours parallel spins.", "The response is on a k-mesh of 441 points, with 192 empty bands and a smearing of 0.1 eV.", "The model leaves out anisotropy, which can hold a collinear order against a small gain.", "The Curie–Weiss temperature is much rougher than an ordering temperature, and can have the wrong sign where couplings compete.", "A coupling's neighbours are the number of such pairs that an atom of its first site has, on average.", "An element's sites are numbered as they come in the structure."], "caution": "Some of these results are doubtful; see the notes after them.", "values": {"neel_temperature_K": null, "mean_field_temperature_K": null, "curie_weiss_temperature_K": 26, "model_keeps_the_order": false, "magnon_bandwidth_meV": null, "mean_spins_with_what_they_induce_μB": {"Ti1": 0.99}, "chief_couplings": [{"pair": "Ti1–Ti1", "distance_Å": 2.82, "neighbours": 2, "spins": "opposed", "J_meV": -7.0}, {"pair": "Ti1–Ti1", "distance_Å": 4.6, "neighbours": 3, "spins": "opposed", "J_meV": -1.7}, {"pair": "Ti1–Ti1", "distance_Å": 5.4, "neighbours": 6, "spins": "parallel", "J_meV": -0.6}, {"pair": "Ti1–Ti1", "distance_Å": 5.64, "neighbours": 2, "spins": "parallel", "J_meV": 9.1}, {"pair": "Ti1–Ti1", "distance_Å": 7.28, "neighbours": 6, "spins": "opposed", "J_meV": 0.6}, {"pair": "Ti1–Ti1", "distance_Å": 8.46, "neighbours": 2, "spins": "opposed", "J_meV": 1.5}, {"pair": "Ti1–Ti1", "distance_Å": 8.46, "neighbours": 12, "spins": "opposed", "J_meV": 0.4}, {"pair": "Ti1–Ti1", "distance_Å": 9.21, "neighbours": 3, "spins": "opposed", "J_meV": -1.1}]}, "structure": {"cell": {"a": 7.973, "c": 5.638}, "sites": [["Zr", "2b", 0, 0, 0], ["Ti", "4d", "1/3", "2/3", 0], ["Ti", "6g", 0.3378, 0, 0.25], ["Al", "6g", 0.6644, 0, 0.25]], "relaxed_in": "r²SCAN", "starting_structure": "a calculated one from the Alexandria database"}, "ground_state": {"method": "r²SCAN", "program": "dft", "energy_above_hull_meV_per_atom": 34, "magnetic_order": "antiferromagnetic"}, "notes_on_the_results": {"notes": ["In this calculation it is a metal.", "All of one atom's couplings add up to: Ti1 +28.0 meV. In such a sum each counts as positive where it favours this order. The model fades them out between 7 and 14 Å, and each sum is of the faded ones, though the chief couplings are given whole. In the model, parallel spins lie 11 meV per spin above this order, with the structure held.", "Cooled in UppASD, the model ends in a spiral or canted state, 1.8 meV per spin below this order. That gain is 11.2% of the cooled state's energy. In that state the Ti1–Ti1 pairs at 8.46 Å that are opposed in this order have a mean cosine of +0.14, and the Ti1–Ti1 pairs at 9.77 Å that are parallel in this order have a mean cosine of −0.33.", "In a classical Monte Carlo (UppASD) the cooled state orders at 45 K, against 122 K in mean field. Since that state isn't the collinear order that was calculated, neither of its temperatures is given as a value. Couplings from small turns may not hold so far from the calculated order, so they suggest only that turning some spins would lower it. Moments this small change their size as they turn, which the model leaves out, so the temperatures may be wrong by a factor of two or more.", "The remaining notes are on the crystal's structure and ground state.", "DFT often gives a metal weak moments that the real one lacks, so this one's may not be real."]}, "run_times": {"this_property": ["r²SCAN single point (18 atoms, 80 k-points, spin-polarised, light settings): 19 s on 4 vCPUs (AMD EPYC).", "r²SCAN single point with exchange couplings (18 atoms, 441 k-points, spin-polarised): 51 min on 16 vCPUs (AMD EPYC).", "UppASD, classical Heisenberg Monte Carlo temperature scan with the model's ground state (4 spins and 292 couplings per cell, supercells of some thousands of spins): 33 s on 16 vCPUs (AMD EPYC).", "Together these used 14 vCPU-hours."]}}